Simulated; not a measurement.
{"formula": "Sb4Se3", "space_group": "R-3m", "property": "phonon spectrum", "method": {"name": "harmonic phonons by finite displacements in r²SCAN+rVV10", "program": "The DFT code for the forces and phonopy 4.13 for the interpolation, with our own scripts for the force constants and sums", "known_error": "In our tests on crystals that r²SCAN makes metals without moments, the entropy at 298 K was typically 2% from the measured one and at worst 13% too low (13 crystals), the highest optical frequency at Γ, without any longitudinal shift, typically 4% and at worst 14% (14), and the zone's boundary wasn't tested."}, "notes": ["The force constants are from frozen waves at 4 distinct wavevectors, on a superlattice that is at least 8 Å across. The softest waves were calculated again with more k-points.", "The electrons are smeared by 0.15 eV, which weakens any anomaly that comes from the Fermi surface.", "The sums over the modes are given whether or not the crystal survives to each temperature, and leave out anharmonicity, thermal expansion and the electrons' part.", "The k-points can move a metal's low modes far: in our tests a denser mesh raised one by half in one metal, and made a large imaginary one real in another.", "An instability that the Fermi surface causes between the calculated wavevectors could be missed, as could a weak one to a uniform strain.", "The Debye temperature is that of a Debye spectrum with the same mean frequency, and can lie far from the usual one, which rests on the sound waves.", "The dispersion's lines are in the reciprocal axes of the conventional cell, and run from Γ up to the wave that doubles the primitive cell. A point with * is interpolated, which is least sure for the lowest branches, and can make a real mode imaginary. On a superlattice under 10 Å across, a low mode with * can be off by half or more, as one was in our test of HfVGe.", "Wavevectors q are in the reciprocal axes of the conventional cell.", "The values leave out spin–orbit coupling."], "caution": "Some of these results are doubtful; see the notes after them.", "values": {"has_imaginary_modes": false, "highest_frequency_cm-1": 199, "optical_frequencies_at_gamma_cm-1": [26, 26, 38, 49, 49, 80, 81, 81, 125, 125, 133, 133, 149, 164, 164, 175, 194, 199], "frequencies_at_zone_boundary_cm-1": {"q = (0, 0, 3/2)": [15, 15, 24, 26, 26, 29, 49, 49, 81, 84, 84, 125, 125, 133, 133, 153, 164, 164, 186, 196, 197], "q = (1/2, 0, 1/2)": [34, 49, 53, 55, 65, 70, 70, 71, 77, 94, 102, 103, 121, 122, 129, 139, 153, 158, 162, 173, 179], "q = (0, 1/2, 1)": [35, 52, 54, 55, 66, 68, 70, 72, 75, 95, 101, 104, 120, 123, 129, 140, 153, 158, 161, 175, 179]}, "dispersion_cm-1": {"(ζ, 0, 0)": {"ζ = 0": [0, 0, 0, 26, 26, 38, 49, 49, 80, 81, 81, 125, 125, 133, 133, 149, 164, 164, 175, 194, 198], "ζ = 3/8*": [36, 40, 48, 55, 58, 65, 74, 77, 88, 101, 104, 109, 117, 124, 128, 134, 155, 159, 164, 169, 179], "ζ = 3/4*": [24, 37, 40, 52, 53, 59, 66, 75, 95, 101, 110, 113, 119, 120, 128, 138, 161, 167, 168, 171, 184], "ζ = 9/8*": [20, 29, 31, 33, 42, 48, 50, 61, 76, 90, 99, 122, 125, 127, 129, 147, 164, 166, 178, 188, 193], "ζ = 3/2": [35, 52, 54, 55, 66, 68, 70, 72, 75, 95, 101, 104, 120, 123, 129, 140, 153, 158, 161, 175, 179]}, "(ζ, ζ, 0)": {"ζ = 0": [0, 0, 0, 26, 26, 38, 49, 49, 80, 81, 81, 125, 125, 133, 133, 149, 164, 164, 175, 194, 198], "ζ = 1/6*": [27, 37, 49, 50, 61, 63, 67, 82, 98, 104, 110, 111, 113, 123, 126, 132, 160, 161, 162, 168, 180], "ζ = 1/4*": [41, 49, 52, 64, 71, 73, 77, 90, 98, 100, 107, 112, 113, 117, 124, 128, 150, 153, 161, 166, 171], "ζ = 1/3*": [51, 51, 55, 56, 76, 79, 86, 98, 104, 107, 107, 110, 116, 116, 118, 121, 145, 145, 162, 165, 165], "ζ = 1/2": [35, 52, 54, 55, 66, 68, 70, 72, 75, 95, 101, 104, 120, 123, 129, 140, 153, 158, 161, 175, 179]}, "(0, 0, ζ)": {"ζ = 0": [0, 0, 0, 26, 26, 38, 49, 49, 80, 81, 81, 125, 125, 133, 133, 149, 164, 164, 175, 194, 198], "ζ = 3/8*": [6, 6, 7, 26, 26, 37, 49, 49, 80, 81, 81, 125, 125, 133, 133, 150, 164, 164, 176, 194, 199], "ζ = 3/4*": [11, 11, 14, 26, 26, 35, 49, 49, 81, 82, 82, 125, 125, 133, 133, 151, 164, 164, 180, 195, 198], "ζ = 9/8*": [14, 14, 20, 26, 26, 32, 49, 49, 81, 83, 83, 125, 125, 133, 133, 152, 165, 165, 184, 195, 198], "ζ = 3/2": [15, 15, 24, 26, 26, 29, 49, 49, 81, 84, 84, 125, 125, 133, 133, 153, 164, 164, 186, 196, 197]}}, "density_of_states": {"bin_width_cm-1": 10, "percent_of_modes": [0, 0, 2, 5, 6, 9, 6, 8, 4, 5, 9, 9, 10, 4, 2, 5, 11, 4, 2, 1]}, "mean_frequency_cm-1": 104, "mean_frequency_by_element_cm-1": {"Sb": 99, "Se": 112}, "debye_temperature_of_the_mean_frequency_K": 200, "widest_gap_cm-1": 0, "zero_point_energy_meV_per_atom": 19.4, "vibrational_free_energy_meV_per_atom": {"50 K": 18, "100 K": 10, "200 K": -19, "298 K": -61, "600 K": -233, "1000 K": -520}, "vibrational_entropy_J_per_K_mol_atoms": {"50 K": 8.5, "100 K": 20.3, "200 K": 35.7, "298 K": 45.3, "600 K": 62.5, "1000 K": 75.2}, "isochoric_heat_capacity_J_per_K_mol_atoms": {"50 K": 13.0, "100 K": 20.4, "200 K": 23.6, "298 K": 24.3, "600 K": 24.8, "1000 K": 24.9}, "isochoric_specific_heat_at_298_K_J_per_g_K": 0.235, "mean_on_site_force_constant_N_per_m": {"Sb": 90, "Se": 62}, "rms_displacement_along_one_axis_at_298_K_Å": {"Sb": 0.134, "Se": 0.114}, "rms_displacement_along_one_axis_at_0_K_Å": {"Sb": 0.045, "Se": 0.047}, "rms_displacement_by_axis_at_298_K_Å": {"Sb": {"c": 0.167, "perpendicular to c": 0.114}, "Se": {"c": 0.133, "perpendicular to c": 0.103}}}, "structure": {"cell": {"a": 4.119, "c": 40.618}, "sites": [["Sb", "6c", 0, 0, 0.147], ["Sb", "6c", 0, 0, 0.2885], ["Se", "3a", 0, 0, 0], ["Se", "6c", 0, 0, 0.4153]], "relaxed_in": "r²SCAN+rVV10", "starting_structure": "a calculated one from the Alexandria database"}, "ground_state": {"method": "r²SCAN+rVV10", "program": "dft", "energy_above_hull_meV_per_atom": 21, "magnetic_order": "none"}, "notes_on_the_results": {"notes": ["The zone's boundary is listed only where a wave doubles the cell. The softest mode there has 66% of its kinetic energy on Sb and 34% on Se, and moves the atoms mostly perpendicular to c. Sb moves furthest.", "The spectrum has no gap wider than 6 cm⁻¹.", "The displacements are rough, since they rest on long waves that slide layers, chains or molecules past one another.", "It's calculated as a metal, without LO–TO splitting, so if the real crystal has a gap, the top of each band of modes may be too low.", "The remaining notes are on the crystal's structure and ground state.", "The ground state's bands, in r²SCAN+rVV10, touch or overlap only slightly, and that functional can close a real gap."]}, "run_times": {"this_property": ["r²SCAN+rVV10 single point, 34 runs: from 8 s (7 atoms, 784 k-points) to 2.0 min (14 atoms, 968 k-points) on 16 vCPUs (AMD EPYC), summing to 39 min.", "phonopy, phonon spectrum and thermal properties from given force constants (7 atoms): 2 s on 4 vCPUs (AMD EPYC).", "phonopy, phonon density of states from given force constants (7 atoms): 1 s on 4 vCPUs (AMD EPYC).", "phonopy, phonon dispersion from given force constants (7 atoms): 2 s on 4 vCPUs (AMD EPYC).", "Together these used 11 vCPU-hours."]}}